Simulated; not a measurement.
{"title": "SiH₂(g) + H* → SiH₃*, at a surface Si atom at a step's edge on H-covered Si(001)-2×1 with unrebonded SB steps", "sort": "insertion in a surface bond", "process": "epitaxy on Si from the vapour, or its doping, pretreatment or contamination", "equation": "SiH₂(g) + H* → SiH₃*", "surface": "H-covered Si(001)-2×1 with unrebonded SB steps: a strip of the top layer, three dimers long, that repeats every eight surface spacings. The steps cross its dimer rows, and each atom of their edges keeps a dangling bond. Each dangling bond bears H. The site is a surface Si atom at a step's edge. In the equation, * marks a group on the surface.", "molecules": ["silylene"], "series": [{"series": "insertion in a surface bond, as the face changes (reaction: SiH₂(g) + H* → SiH₃*; crystal: Si; cover of the other sites: H)", "what_changes": "the face", "here": "(001)-2×1 with unrebonded SB steps, at a surface Si atom at a step's edge"}, {"series": "insertion in a surface bond, as the reaction changes (crystal: Si; face: (001)-2×1 with unrebonded SB steps; cover of the other sites: H; at a surface Si atom at a step's edge)", "what_changes": "the reaction", "here": "SiH₂(g) + H* → SiH₃*"}], "method": {"slab": "The slab has 7 atomic layers, and was built at the bulk's r²SCAN+rVV10 lattice constants. Its lowest two layers are held, as is the underside's ending of H. The top's reconstruction and cover were chosen, and weren't tested against others. For this record DFT relaxed all but the 128 held atoms of the slab's 304 (Si₂₀₄H₁₀₀), in a periodic cell of 15.37 by 30.75 Å at 90° (4.73 nm²) that is 25 Å high.", "dft": "Plane-wave PAW DFT in our DFT code, with a cutoff of 510 eV (around which the plane waves fade out), the single k-point (0.25, 0.25), Gaussian smearing of 0.02 eV and a dipole correction. Each gas is one molecule in a box, at the same cutoff. Structures were converged on r²SCAN+rVV10's own forces, to 0.03 eV/Å unless a doubt says otherwise, by our optimiser, in which a learned potential only chooses the next point. Each energy is then a single point with a search for lower electronic states, magnetic ones included. The values in HSE06-D3(BJ), rev-vdW-DF2, RPBE and ωB97M-V are such single points on r²SCAN+rVV10's structures, and not those methods' own minima or saddles. RPBE has no dispersion term, so can put a state that dispersion binds, as it does a large adsorbed molecule, far too high.", "search": "Paths were searched with the potential PET-MAD (PET-MAD-S 1.6, learned from r²SCAN without spin), with D3(BJ) added. From 1 choice of reacting atoms it relaxed 103 poses with the bonds half made, tried to climb from 12 of them to saddles, and drove the bonds from 10 other starts, and found 16 paths, repeats included. 2 of the lowest paths were then tried in DFT. The record gives one that runs downhill from the gas if there is one, and otherwise the lowest, preferring those without side reactions. A lower path, or another reaction altogether, may exist. Any barrier between the gas and the path's start wasn't searched for in DFT.", "clusters": "A value “on a cluster” is the slab's in ωB97M-V, plus the named method's less ωB97M-V's on H12Si5, which is cut from each structure around the reacting atoms, with H on its 8 cut bonds. A gas is its own cluster. Those runs are our DFT code's, all-electron and scalar-relativistic, with the functionals in x2c-TZVPPall with added diffuse functions, and with no counterpoise correction. CCSD(T) is on restricted Hartree–Fock orbitals, with a frozen core and frozen natural orbitals, in x2c-TZVPPall, and MP2 adds the step to x2c-QZVPPall with diffuse functions, without extrapolating. Whatever the cluster leaves out, such as most of a molecule's binding by dispersion, stays the hybrid's. As a test of the cut, the change from r²SCAN+rVV10 to ωB97M-V in the reaction energy differs by 0.07 eV between cluster and slab, or 3% of that value.", "zero_point_terms": "They are harmonic, from the vibrations of 9 atoms at and around the reacting bonds, with all the others held. Each is for r²SCAN+rVV10's own states, and needn't suit a method whose value is between others.", "warnings": "The optimiser's points go through the program's interface for dynamics, which can warn of a trajectory's energy whenever the search jumps to an unrelated structure. A real change of electronic state at a given structure shows against its single point, and is then listed as a doubt."}, "known_errors": ["This sort of step hasn't been checked against measurements. Where 17 of our saddles' energies from the gas were set against experiments, mostly for small molecules on silicon and metals, r²SCAN+rVV10 was off by 0.38 eV on average (70% of their mean size), and too low in 16. On the same structures the error was 0.30 eV (55%) in rev-vdW-DF2, 0.28 eV (51%) in RPBE.", "In 94 random steps of this kind, a second search with two to four times the tries found a path more than 0.1 eV lower, or one with no barrier, in 6, where barriers averaged 1.0 eV. Six slower ones hadn't ended, and neither search can find a mechanism that wasn't among its routes.", "On our structures, mostly of non-metals, VASP's single points repeated 133 of r²SCAN+rVV10's barriers to 0.008 eV on average (1% of their mean size), and 159 reaction energies to 0.012 eV (1%). A finer k-mesh moved such values by under 0.01 eV on average (under 1%), and by 0.17 eV at most.", "Energies are electronic ones, extrapolated to no smearing, with no zero-point, thermal or entropy terms and no spin–orbit coupling. They hold for this slab and coverage, and the slab's size wasn't varied for this case."], "doubts": ["Some of these results are doubtful; see the notes after them."], "reacting_bonds": {"site_and_mechanism": "the Si atom enters the Si–H bond", "bonds_to_form": ["Si305–Si27", "Si305–H303"], "bonds_to_break": ["Si27–H303"]}, "outcome": "No barrier was found along this path. DFT followed it downhill to the reacted state. It starts 0.20 eV below the reactants apart, with the gas's nearest atom 3.1 Å from one of the surface's. The gas can also stay whole, as the adsorbed complex, and the barrier from that is unknown.", "values": [{"quantity": "barrier from the path's start to its end", "definition": "No saddle was found, in r²SCAN+rVV10. The other methods didn't test that.", "eV": {"r²SCAN+rVV10": 0.0}}, {"quantity": "adsorption energy", "definition": "The energy of the adsorbed complex less that of the reactants apart. It's negative where the gas binds. In that state H303–Si305 formed already, though none of the step's bonds has parted. Only places near the reacting sites were searched.", "eV": {"r²SCAN+rVV10": -1.18, "CCSD(T) on a cluster": -0.86, "HSE06-D3(BJ)": -1.26, "rev-vdW-DF2": -1.09, "RPBE": -0.56, "ωB97M-V": -0.9}, "agreement": "The slab's 4 methods with dispersion agree on the sign, and span 0.36 eV, or 31% of r²SCAN+rVV10's value. RPBE, without dispersion, has the same sign as r²SCAN+rVV10.", "zero_point_term_to_add_eV": {"r²SCAN+rVV10": 0.11}}, {"quantity": "reaction energy", "definition": "The energy of the path's end less that of the reactants apart. It's negative where the step releases energy. The product is the minimum in which this path ends, and may not be the lowest.", "eV": {"r²SCAN+rVV10": -2.82, "CCSD(T) on a cluster": -2.61, "HSE06-D3(BJ)": -2.91, "rev-vdW-DF2": -2.58, "RPBE": -2.16, "ωB97M-V": -2.55}, "agreement": "The slab's 4 methods with dispersion agree on the sign, and span 0.36 eV, or 13% of r²SCAN+rVV10's value. RPBE, without dispersion, has the same sign as r²SCAN+rVV10.", "zero_point_term_to_add_eV": {"r²SCAN+rVV10": 0.17}}], "states": {"about": "All of these are r²SCAN+rVV10's, unless a key names another method. An atom's number is its place in the cell, and a bonded neighbour is any atom within about 1.3 times the sum of the covalent radii, which at a saddle can be a mere contact. Energies count from the surface before the step, with any arriving gas far away. Stiff vibrations are the harmonic ones above 1300 cm⁻¹, of the atoms around the reacting bonds alone. Bader's charges are left out where their basins were doubtful, and on a slab with covalent bonds between like atoms, where their signs can mislead. Löwdin's are on another scale, and are too positive by the electrons that their orbitals miss, as their mean shows. A slab's gap and edges are those of the whole thin slab at its k-points, surface states and underside included, so they aren't the material's own. Those points omit Γ, so they can overstate even the slab's gap, and serve only to compare states. Where a molecule has no bound empty level, its LUMO is a state of its box. The dipole is the whole cell's, and is positive where its positive end is on top.", "in_order": [{"state": "the surface before the step", "is": "a minimum", "lengths_Å": {"Si27–H303": 1.5}, "stiff_vibrations_per_cm": [2137, 2161], "bonded_neighbours_Å": {"Si27": "H303 1.50, Si59 2.34, Si3 2.36, Si58 2.36", "H303": "Si27 1.50"}, "loewdin_charges_e": {"Si27": 0.14, "H303": -0.05, "mean of all atoms": 0.04}, "gap_eV": {"r²SCAN+rVV10": 1.98, "HSE06-D3(BJ)": 2.43}, "band_edges_from_the_vacuum_eV": {"r²SCAN+rVV10": {"highest_filled": -5.4, "lowest_empty": -3.42}, "HSE06-D3(BJ)": {"highest_filled": -5.65, "lowest_empty": -3.22}}, "dipole_e_Å": 0.44}, {"state": "the arriving gas", "is": "a molecule of SiH₂", "stiff_vibrations_per_cm": [2040, 2044], "bonded_neighbours_Å": {"Si305": "H307 1.52, H306 1.52"}, "loewdin_charges_e": {"Si305": 0.29, "mean of all atoms": 0.05}, "homo_lumo_gap_eV": {"r²SCAN+rVV10": 2.58, "HSE06-D3(BJ)": 3.01}}, {"state": "the adsorbed complex", "is": "a minimum off the path, the lowest that was found with the gas whole, which may lie at another site", "energy_eV": -1.18, "lengths_Å": {"Si305–H303": 1.6, "Si305–Si27": 2.67}, "stiff_vibrations_per_cm": [1715, 2047, 2063, 2164], "bonded_neighbours_Å": {"Si27": "H303 1.76, Si3 2.35, Si58 2.36, Si59 2.37, Si305 2.67", "H303": "Si305 1.60, Si27 1.76", "Si305": "H306 1.51, H307 1.52, H303 1.60, Si27 2.67"}, "loewdin_charges_e": {"Si27": 0.23, "H303": -0.04, "Si305": 0.14, "mean of all atoms": 0.04}, "gap_eV": {"r²SCAN+rVV10": 1.97, "HSE06-D3(BJ)": 2.43}, "dipole_e_Å": 0.35}, {"state": "the path's start", "is": "no minimum, but the point from which DFT's free relaxation began, as the potential's search placed it", "energy_eV": -0.2, "lengths_Å": {"Si305–Si27": 4.06, "Si305–H303": 3.06, "Si27–H303": 1.51}}, {"state": "the path's end", "is": "a minimum", "energy_eV": -2.82, "lengths_Å": {"Si305–Si27": 2.35, "Si305–H303": 1.48, "Si27–H303": 3.22}, "stiff_vibrations_per_cm": [2162, 2198, 2206, 2217], "bonded_neighbours_Å": {"Si27": "Si59 2.35, Si305 2.35, Si3 2.35, Si58 2.37", "H303": "Si305 1.48", "Si305": "H303 1.48, H306 1.49, H307 1.49, Si27 2.35"}, "loewdin_charges_e": {"Si27": -0.02, "H303": -0.07, "Si305": 0.4, "mean of all atoms": 0.04}, "gap_eV": {"r²SCAN+rVV10": 1.97, "HSE06-D3(BJ)": 2.43}, "dipole_e_Å": 0.42}]}, "structures": {"about": "Positions in Å of the reacting groups and the atoms that hold them, with the vacuum along +z. The slab is periodic in its plane, so two bonded atoms may be printed a cell apart. The minima and saddles are r²SCAN+rVV10's.", "the path's start": "Si3 8.41 15.39 15.01; Si27 7.76 13.48 13.79; Si58 5.76 13.47 12.51; Si59 9.61 13.38 12.35; H303 7.78 12.26 14.67; Si305 6.56 12.29 17.48; H306 6.72 10.80 17.80; H307 7.80 12.61 18.32", "the path's end": "Si3 8.40 15.48 14.96; Si27 7.75 13.53 13.82; Si58 5.77 13.48 12.52; Si59 9.60 13.37 12.37; H303 8.97 11.16 15.63; Si305 7.78 12.04 15.64; H306 6.54 11.22 15.70; H307 7.84 12.87 16.87"}, "notes_on_the_results": {"doubts": ["The single point of the arriving gas has a force of 0.24 eV/Å, where the run that made its structure had 0.01."]}, "run_times": ["relaxations with the learned potential PET-MAD and D3(BJ) (304 atoms): 45 s on 8 vCPUs (AMD EPYC).", "search for the step's paths with the learned potential PET-MAD and D3(BJ) (307 atoms): 4,252 s on 16 vCPUs (AMD EPYC).", "r²SCAN+rVV10 relaxation in our DFT code, with the learned potential PET-MAD choosing the steps, 3 runs (304 to 307 atoms): 125 to 499 s each on 16 vCPUs (AMD EPYC).", "a run of our DFT code that needed more memory, 7 runs (304 to 307 atoms): 136 to 299 s each on 16 vCPUs (AMD EPYC, Intel Xeon).", "r²SCAN+rVV10 single point in our DFT code, with a search for lower electronic states, 5 runs (304 to 307 atoms): 153 to 1,181 s each on 32 vCPUs (AMD EPYC, Intel Xeon).", "r²SCAN+rVV10 relaxation of a molecule in our DFT code, with the learned potential PET-MAD choosing the steps (3 atoms): 16 s on 8 vCPUs (AMD EPYC).", "r²SCAN+rVV10 single point of a molecule in our DFT code, with a search for lower electronic states (3 atoms): 55 s on 8 vCPUs (AMD EPYC).", "r²SCAN+rVV10 search for saddles and their ends in our DFT code, with the learned potential PET-MAD choosing the steps (307 atoms): 5,648 s on 16 vCPUs (Intel Xeon).", "rev-vdW-DF2 single point of a molecule in our DFT code, with a search for lower electronic states (3 atoms): 14 s on 8 vCPUs (AMD EPYC).", "RPBE single point of a molecule in our DFT code, with a search for lower electronic states (3 atoms): 8 s on 8 vCPUs (AMD EPYC).", "HSE06-D3(BJ) single point of a molecule in our DFT code, with a search for lower electronic states (3 atoms): 20 s on 8 vCPUs (AMD EPYC).", "ωB97M-V single point of a molecule in our DFT code, with a search for lower electronic states (3 atoms): 45 s on 8 vCPUs (AMD EPYC).", "rev-vdW-DF2 single point in our DFT code, with a search for lower electronic states (304 atoms): 166 s on 32 vCPUs (AMD EPYC).", "RPBE single point in our DFT code, with a search for lower electronic states (304 atoms): 192 s on 16 vCPUs (AMD EPYC).", "HSE06-D3(BJ) single point in our DFT code, with a search for lower electronic states (304 atoms): 53 s on one H200.", "ωB97M-V single point in our DFT code, with a search for lower electronic states (304 atoms): 227 s on one H200.", "rev-vdW-DF2 single points on 2 structures in our DFT code, with a search for lower electronic states (307 atoms): 439 s on 32 vCPUs (Intel Xeon).", "RPBE single points on 2 structures in our DFT code, with a search for lower electronic states (307 atoms): 515 s on 16 vCPUs (AMD EPYC).", "HSE06-D3(BJ) single points on 2 structures in our DFT code, with a search for lower electronic states (307 atoms): 93 s on one H200.", "ωB97M-V single points on 2 structures in our DFT code, with a search for lower electronic states (307 atoms): 452 s on one H200.", "r²SCAN+rVV10 force constants by finite differences in our DFT code, 3 runs (304 to 307 atoms): 1,474 to 2,629 s each on 16 vCPUs (AMD EPYC, Intel Xeon).", "r²SCAN+rVV10 force constants by finite differences in our DFT code (3 atoms): 43 s on 8 vCPUs (AMD EPYC).", "single points of a molecule or a capped cluster in HSE06-D3(BJ), ωB97M-V, r²SCAN+rVV10, in a triple-zeta basis, in our DFT code, 4 runs (3 to 17 atoms): 4 to 13 s each on 8 vCPUs (AMD EPYC).", "CCSD(T) of a molecule or a capped cluster in a triple-zeta basis, with MP2 in a quadruple-zeta one, in our DFT code, 4 runs (3 to 17 atoms): 5 to 89 s each on 8 vCPUs (AMD EPYC)."]}